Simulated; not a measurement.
{"formula": "Sr4SBr6", "space_group": "P4_2/nmc", "property": "band gap", "method": {"name": "HSE06, without phonons or spin–orbit coupling, but for the values that name the coupling", "program": "dft", "known_error": "In our tests on crystals other than halides to which it gave 4 to 6 eV, HSE06 missed 14 measured band gaps by 0.4 eV on average, nearly always too narrow, and 28 edges of absorption by as much, either way."}, "values": {"band_gap_eV": 4.94, "gap_type": "indirect, but nearly direct", "valence_top_at": "M", "conduction_bottom_at": "Γ", "least_direct_gap_eV": 4.96, "least_direct_gap_at": "Γ", "band_gap_with_spin_orbit_eV": 4.93}, "structure": {"origin_choice": 2, "cell": {"a": 10.076, "c": 7.298}, "sites": [["Sr", "8g", 0.25, 0.0023, 0.0694], ["S", "2a", 0.75, 0.25, 0.75], ["Br", "4d", 0.25, 0.25, 0.3302], ["Br", "8f", 0.5414, 0.4586, 0.25]], "relaxed_in": "r²SCAN+rVV10", "starting_structure": "a calculated one from the Alexandria database"}, "ground_state": {"method": "r²SCAN+rVV10", "program": "dft", "energy_above_hull_meV_per_atom": 45, "band_gap_eV": 4.36, "magnetic_order": "none"}, "notes_on_the_results": {"notes": ["The gap with spin–orbit coupling is HSE06's, less the 0.01 eV that the coupling takes from the gap in r²SCAN on this structure."]}, "run_times": {"this_property": ["HSE06 single point with band energies (22 atoms, 8 k-points, bands at 2 k-points): 30 s on 32 vCPUs (Intel Xeon).", "r²SCAN single point, 2 runs (22 atoms): 19 s (16 k-points) and 37 s (54 k-points) on 4 vCPUs (Intel Xeon).", "r²SCAN single point with band energies, 2 runs (22 atoms, 16 k-points): 17 s (bands at 13 k-points) and 41 s (bands at 32 k-points) on 16 vCPUs (Intel Xeon).", "r²SCAN+SOC single point with band energies (22 atoms, 16 k-points, with a search for the band edges over many further k-points): 36 s on 16 vCPUs (Intel Xeon).", "Together these used 45 vCPU-minutes.", "Of these, the runs added for a study of the band edges with spin–orbit coupling (methods run: r²SCAN, r²SCAN+SOC) used 29 vCPU-minutes.", "A calculation may also rest on runs that weren't added for it."]}}